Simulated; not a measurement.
{"capacitor": "A film of polar (Pca2₁) Hf₀.₅Zr₀.₅O₂ (001), 8 cation planes thick, at the polar bulk's lattice, between RhAl(110) electrodes", "model": "It's a periodic stack at 0 K, which starts as one domain with abrupt, coherent interfaces, though the search may move their outermost anions. One slab of the electrode joins the film's top to the next image's bottom, which shorts the capacitor. The cell's area is 79.2 Å², each plane has 6 of the film's cations, and the electrodes are strained onto it. The alloy is one ordered arrangement, with the same composition in every layer, so its gap can differ from a random alloy's. Unless a change is named, the film starts stoichiometric, with each face ending in half of a plane of O, one for each outermost cation. Polarisation is counted from the cubic fluorite's, with every O kept between its two planes of cations.", "method": "Plane-wave PAW DFT in VASP 6.6.1 at 520 eV, with 2 irreducible k-points, Gaussian smearing of 0.15 eV and no spin. For each face the learned potential PET-MAD proposed structures, from a basin-hopping search of the registry and the outermost atoms' places, at one orientation of the electrode. Where it found several low ones, they were ranked by three DFT steps each, in a film of 6 cation planes whose middle was held as in the bulk. The whole stack's atoms and its third cell vector were then relaxed in r²SCAN+rVV10, with PET-MAD proposing the steps. Every other method is a single point on that structure. A barrier is the distance from the Fermi level to the film's band edge, extrapolated to its outermost cations along the straight line of the electrostatic potential at its middle's atoms, whose slope is the field. In a polar (001) fluorite that line is fitted with a tail from each face, which falls to 31% a plane, so its field is the one that the middle would have without the faces' distortions. r²SCAN+rVV10's edges are those of a crystal that repeats the film's middle, on a Γ-centred mesh and without spin–orbit coupling. Each other method's edges are those, moved by its difference from r²SCAN+rVV10 in the bulk. r²SCAN+rVV10, PBEsol, LDA and RPBE, whose gaps are too small, are each self-consistent in the whole stack, as is TASK, whose gap is wider. The values with HSE06's edges keep r²SCAN+rVV10's potential and Fermi level in the stack. The polarisation is the Berry phase of the crystal that repeats the middle, and the displacement field adds the electrons' response to the film's field, by PBEsol's optical permittivity. A layer's offset is null where it lacks a fifth or more of the bulk's anions. A contact is a pair within 1.2 times the sum of its covalent radii, and isn't a bond where anions lie between two metals.", "known_errors": "These ideal interfaces miss our marks against measured ones, which are rough, oxidised and full of defects. Our 52 barriers with HSE06's edges are a mean of 0.6 eV (28%) off, counting three that we couldn't calculate as wholly wrong, and their changes between electrodes 0.47 eV (94%), with 71% of signs right. In GaN the Fermi level always came out too near the valence band, by up to 1.2 eV. In our own tests, HSE06 in the whole stack differed from its edges alone by a mean of 0.15 eV, and by up to 0.7 (25%). An electrode twice as thick moved two stacks' barriers by up to 0.07 eV (3%), and Quantum ESPRESSO matched VASP's PBEsol barriers to a mean of 0.01 eV (under 1%). The barriers' changes on switching also miss our mark. Eight are a mean of 0.7 eV (130%) from measured ones, which is worse than guessing no change. SrRuO₃'s screening length on BaTiO₃ is 2.1 and 3.4 times two measured ones. An electrode twice as thick moved two stacks' changes by 0.05 eV (14 and 10%). Faces of nearly the same energy can have very different barriers, and the search can miss a lower one. Between HfO₂, Hf₀.₅Zr₀.₅O₂ and ZrO₂ on one electrode, beyond the usual shift between those films, 30% of the barriers differed by over 0.25 eV (14% of their mean), and the worst by 2.5 eV, which can reverse the change on switching. So such a difference may come from the face that was found, and not from the film or electrode.", "numerical_checks": "The relaxation took 5 DFT points, and left a largest force of 0.028 eV/Å. With the faces' tails fitted, r²SCAN+rVV10's voltage across the film, as the top's barrier less the bottom's, is 0.70 V, where a plain line gives 0.42. A single point with spin ended with no moment over 0.05 µB. A finer k-mesh moves PBEsol's barriers by up to 0.029 eV (0.7% of its gap), and the voltage across the film from 0.657 to 0.606 V (by 8%).", "the_film's_bulk": {"lattice": "stress-free", "atoms_in_its_cell": 12, "that_cell's_r²SCAN+rVV10_edges_A": [5.245, 5.035, 5.057], "angles_deg": [90.0, 90.0, 90.0], "gaps_eV": {"r²SCAN+rVV10": 4.59, "PBEsol": 4.03, "LDA": 3.97, "RPBE": 4.14, "TASK": 5.33, "HSE06": 5.75}, "the_polar_phase's_r²SCAN+rVV10_polarisation_across_the_film_uC_per_cm2": 54.7, "its_PBEsol_optical_permittivity": 5.22}, "the_electrodes": {"crystal": "CsCl-type RhAl", "face": "RhAl(110)", "r²SCAN+rVV10_bulk_a_b_c_A": [2.975, 2.975, 2.975], "principal_strains_to_fit_the_film_percent": [3.6, 1.8], "atomic_planes": 5, "atoms_in_its_first_plane": {"Al": 6, "Rh": 6}}, "on_switching": {"about": "The downward state is the upward one inverted. Each polarity has its own lowest interfaces, so these include any change in their bonding or registry, which a real electrode may not follow. The effective screening length is ε₀ times the barrier's change over the displacement field's, and is negative where that bonding outweighs the imperfect screening.", "either_electrode": {"electron_barrier_with_the_polarisation_pointing_away_less_towards_it_eV": {"r²SCAN+rVV10": -0.7, "PBEsol": -0.66, "LDA": -0.66, "RPBE": -0.67, "TASK": -0.72, "the_methods_agree_in_sign": "yes", "PBEsol_on_a_finer_k-mesh": -0.61}, "r²SCAN+rVV10_effective_screening_length_A": -0.05}}, "polarised_upwards": {"outcome": "It stays polar, with 111% of the bulk's polarisation across its middle.", "between_the_outermost_cation_planes_A": 17.53, "barriers_at_the_bottom_and_top_eV": {"HSE06's edges on r²SCAN+rVV10's line-up": {"for_electrons": [1.94, 2.64], "for_holes": [3.84, 3.14]}, "r²SCAN+rVV10": {"for_electrons": [1.52, 2.22], "for_holes": [3.11, 2.41]}, "PBEsol": {"for_electrons": [1.27, 1.93], "for_holes": [2.79, 2.13]}, "LDA": {"for_electrons": [1.2, 1.86], "for_holes": [2.8, 2.15]}, "RPBE": {"for_electrons": [1.34, 2.0], "for_holes": [2.83, 2.17]}, "TASK": {"for_electrons": [1.87, 2.59], "for_holes": [3.49, 2.77]}, "PBEsol_on_a_finer_k-mesh": {"for_electrons": [1.3, 1.9], "for_holes": [2.76, 2.15]}}, "upward_field_in_the_film_MV_per_cm": {"r²SCAN+rVV10": 4.0, "PBEsol": 3.7, "LDA": 3.8, "RPBE": 3.8, "TASK": 4.1}, "r²SCAN+rVV10_in_the_middle": {"upward_polarisation_of_its_structure_at_no_field_uC_per_cm2": 60.7, "upward_displacement_field_uC_per_cm2": 62.5, "strain_across_the_film_percent": -0.3}, "r²SCAN+rVV10_cation_planes_from_the_bottom": {"height_A": [0.0, 2.49, 5.02, 7.55, 10.07, 12.59, 15.09, 17.53], "cations'_offset_above_their_layer's_anions_A": [null, 0.3, 0.32, 0.32, 0.32, 0.33, 0.34, null], "that_offset_in_the_bulk_A": [0.29, 0.29, 0.29, 0.29, 0.29, 0.29, 0.29, 0.29], "states_at_the_Fermi_level_per_eV_and_cation": [0.047, 0.002, 0.00017, 1.6e-05, 3.2e-05, 0.00038, 0.0042, 0.08], "cations'_mean_Bader_charge_e": [2.52, 2.67, 2.67, 2.67, 2.67, 2.67, 2.67, 2.41]}, "r²SCAN+rVV10_interfaces": {"bottom": {"outermost_cations_to_the_electrode's_first_plane_A": 2.77, "that_plane's_buckling_A": 0.56, "outermost_non-metals'_heights_beyond_those_cations_A": {"O": [1.13, 1.18, 1.21, 1.55, 1.7, 1.71]}, "contacts_from_the_film_to_the_electrode": [{"pair": "O–Al", "per_nm2": 10.1, "shortest_and_mean_A": [1.76, 1.87]}, {"pair": "O–Rh", "per_nm2": 7.6, "shortest_and_mean_A": [2.13, 2.24]}, {"pair": "Zr–Rh", "per_nm2": 5.0, "shortest_and_mean_A": [2.67, 3.23]}, {"pair": "Hf–Rh", "per_nm2": 3.8, "shortest_and_mean_A": [2.71, 3.08]}, {"pair": "Hf–Al", "per_nm2": 3.8, "shortest_and_mean_A": [2.89, 3.16]}, {"pair": "Zr–Al", "per_nm2": 3.8, "shortest_and_mean_A": [2.99, 3.19]}], "Bader_charge_of_the_electrode's_nearer_half_e_per_nm2": 4.27, "outermost_non-metals'_mean_Bader_charges_e": {"O": -1.42}, "search": "PET-MAD relaxed 192 structures, and DFT tried 4. In J/m² over the chosen one they had 0.00, 0.07, 0.04, 0.03 in r²SCAN+rVV10, roughly, and 0.00, 0.04, 0.05, 0.06 on PET-MAD."}, "top": {"outermost_cations_to_the_electrode's_first_plane_A": 2.54, "that_plane's_buckling_A": 0.44, "outermost_non-metals'_heights_beyond_those_cations_A": {"O": [-0.15, 0.3, 0.37, 0.42, 0.56, 0.67]}, "contacts_from_the_film_to_the_electrode": [{"pair": "O–Al", "per_nm2": 3.8, "shortest_and_mean_A": [1.83, 1.91]}, {"pair": "O–Rh", "per_nm2": 2.5, "shortest_and_mean_A": [2.16, 2.2]}, {"pair": "Zr–Rh", "per_nm2": 7.6, "shortest_and_mean_A": [2.74, 3.15]}, {"pair": "Hf–Rh", "per_nm2": 5.0, "shortest_and_mean_A": [2.84, 2.98]}, {"pair": "Zr–Al", "per_nm2": 6.3, "shortest_and_mean_A": [2.93, 3.11]}, {"pair": "Hf–Al", "per_nm2": 7.6, "shortest_and_mean_A": [2.93, 3.18]}], "Bader_charge_of_the_electrode's_nearer_half_e_per_nm2": -0.67, "outermost_non-metals'_mean_Bader_charges_e": {"O": -1.35}, "search": "PET-MAD relaxed 192 structures, and DFT tried 4. In J/m² over the chosen one they had 0.00, 0.01, 0.10, 0.06 in r²SCAN+rVV10, roughly, and 0.00, 0.01, 0.04, 0.04 on PET-MAD."}}, "r²SCAN+rVV10_structure": {"formula": "O96Hf24Zr24Al30Rh30", "cell_A": [[5.245, 0.0, 0.0], [0.005, 15.105, 0.0], [-1.397, -0.959, 31.14]], "only_these_atoms_are_printed": "those from 0.7 Å inside the outermost cations' planes to 3.7 Å outside", "atoms_x_y_z_A": "Rh 3.96 1.94 -3.09; Rh 2.51 14.56 -3.05; Rh 0.72 4.84 -2.87; Rh 1.00 11.98 -2.80; Al 3.57 12.00 -2.77; Al 3.32 4.72 -2.74; Rh 2.59 7.22 -2.73; Al 1.76 9.58 -2.71; Al 5.18 7.18 -2.68; Rh 4.40 9.60 -2.66; Al 5.16 14.33 -2.65; Al 1.04 2.12 -2.53; O 5.11 0.78 -1.71; O 2.42 1.43 -1.70; O 3.70 13.45 -1.55; O 0.88 3.39 -1.21; O 0.93 13.68 -1.18; O 3.50 4.00 -1.13; Zr 2.49 7.42 -0.07; Hf 5.02 10.06 -0.06; Hf 5.12 4.74 -0.04; Zr 2.39 12.74 0.00; Zr 2.52 2.57 0.03; Hf 5.15 15.02 0.15; O 0.76 6.52 0.55; O 3.34 10.99 0.56; O 2.14 2.05 17.38; Hf 0.16 2.59 17.41; Hf 0.14 7.50 17.45; Zr 2.76 0.14 17.54; Zr 2.76 4.79 17.57; Zr 2.88 9.90 17.60; Hf 0.23 12.61 17.63; O 4.79 0.74 17.83; O 4.64 10.83 17.91; O 1.64 6.37 17.96; O 1.95 11.59 18.09; O 4.20 6.07 18.21; Al 5.20 0.88 19.78; Al 1.92 11.33 19.97; Rh 4.63 3.45 20.00; Al 3.92 6.17 20.01; Rh 1.34 6.15 20.08; Rh 2.89 8.75 20.10; Rh 4.52 11.23 20.10; Al 0.27 8.74 20.14; Al 2.00 3.51 20.16; Rh 1.01 13.72 20.16; Al 3.64 13.68 20.18; Rh 2.66 0.98 20.23"}}, "run_times": ["r²SCAN+rVV10 relaxation of the film's bulk crystal in VASP (12 atoms): 974 s on 32 vCPUs (AMD EPYC).", "r²SCAN+rVV10, PBEsol, LDA, RPBE, TASK band edges of the film's bulk crystal in VASP (12 atoms): 110 s on 32 vCPUs (AMD EPYC).", "HSE06 band edges of the film's bulk crystal in VASP (12 atoms): 2,856 s on 32 vCPUs (AMD EPYC).", "r²SCAN+rVV10 Berry phases and PBEsol optical permittivity of the film's bulk crystal in VASP (12 atoms): 1,084 s on 32 vCPUs (AMD EPYC).", "r²SCAN+rVV10 relaxation of an electrode's bulk crystal in VASP (2 atoms): 98 s on 16 vCPUs (AMD EPYC).", "search for an interface's structure with the learned potential PET-MAD, 2 runs (132 atoms): 497 to 807 s each on 32 vCPUs (AMD EPYC, Intel Xeon).", "first relaxation of a capacitor with the learned potential PET-MAD, 8 runs (168 to 204 atoms): 19 to 25 s each on 8 vCPUs (AMD EPYC, Intel Xeon).", "r²SCAN+rVV10 relaxation of a capacitor in VASP, with steps from PET-MAD, 8 runs (168 to 204 atoms): 1,923 to 5,579 s each on 32 vCPUs (AMD EPYC, Intel Xeon).", "r²SCAN+rVV10 single point of a capacitor in VASP, with Bader charges by critic2 (204 atoms): 2,346 s on 32 vCPUs (AMD EPYC).", "PBEsol, LDA, RPBE single points of a capacitor in VASP (204 atoms): 1,515 s on 32 vCPUs (AMD EPYC).", "PBEsol single point of a capacitor in VASP (204 atoms): 1,392 s on 32 vCPUs (AMD EPYC).", "r²SCAN+rVV10 single point of a capacitor with spin in VASP (204 atoms): 3,415 s on 32 vCPUs (AMD EPYC).", "TASK single point of a capacitor in VASP (204 atoms): 2,395 s on 32 vCPUs (AMD EPYC).", "r²SCAN+rVV10 band edges and Berry phase of a crystal that repeats the film's middle in VASP (12 atoms): 101 s on 32 vCPUs (AMD EPYC)."]}